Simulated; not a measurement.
{"formula": "IrAuIn4", "space_group": "P4/mmm", "property": "orbital make-up of the electronic states", "method": {"name": "r²SCAN, with Löwdin's projections of the states", "program": "our DFT code", "known_error": "In our tests on 61 crystals, our DFT code and VASP agreed within 0.05 eV on a centre and 1 point on a share nine times in ten, but another choice of orbitals often changes a share by 10 to 60% of itself, and typically moves a centre by 0.1 eV, or by 0.3 for an early metal's d and 0.7 for a metal's p."}, "notes": ["Our DFT code projects the states on free atoms' orbitals, made orthogonal by Löwdin's method, and our own script averages over energy, so counts and shares are approximate.", "A shell's centre is the mean energy of the middle 80% of its filled states, over all its element's atoms, and its marks are the means around their 10% and 90% points. Its count includes its share of the bonds, so a formally empty shell has one too.", "Energies are from the Fermi level, and states are counted down to −12 eV, or −17 for In 5s and In 5p. A shell may have gaps between its marks, so its centre is a mean and needn't be a level. Weight in a distant band can pull a mark far out, and the centre too.", "Densities of states are of both spins, and are converged to about 5%, except beside narrow peaks and in dips. Those at the Fermi level are averaged over about 0.1 eV, so beside a steep edge they take in its tail.", "The rest of the states lies in shells that aren't named, such as most elements' outer s, or in no orbital, as between the atoms. Most metals' empty p shells aren't projected on, so their neighbours' counts and shares take in part of that weight.", "These states are calculated without spin–orbit coupling, which would split Au 5d, In 5p and Ir 5d."], "structure": {"cell": {"a": 4.53, "c": 6.546}, "sites": [["Ir", "1a", 0, 0, 0], ["Au", "1d", 0.5, 0.5, 0.5], ["In", "4i", 0, 0.5, 0.2378]], "relaxed_in": "r²SCAN", "starting_structure": "a calculated one from the Alexandria database"}, "values": {"filled_shells": {"Ir 5d": {"electrons_per_atom": 8.2, "centre_eV": -2.4, "lower_mark_eV": -4.1, "upper_mark_eV": -1.0}, "Au 5d": {"electrons_per_atom": 9.5, "centre_eV": -5.33, "lower_mark_eV": -6.3, "upper_mark_eV": -4.1}, "In 5s": {"electrons_per_atom": 1.1, "centre_eV": -5.85, "lower_mark_eV": -8.8, "upper_mark_eV": -1.9}, "In 5p": {"electrons_per_atom": 1.9, "centre_eV": -3.57, "lower_mark_eV": -7.6, "upper_mark_eV": -0.6}}, "states_at_the_fermi_level_per_eV_per_atom": 0.46, "mean_states_per_eV_per_atom_in_ranges_from_the_fermi_level": {"−1.5 to 0 eV": 0.45, "−0.3 to 0 eV": 0.43, "0 to 0.3 eV": 0.42, "0 to 1.5 eV": 0.33}, "shares_at_the_fermi_level_percent": {"In 5p": 56, "Ir 5d": 23, "In 5s": 10, "Au 5d": 3, "the rest": 8}, "states_at_the_fermi_level_per_eV_per_atom_of_its_element": {"Ir 5d": 0.65, "Au 5d": 0.081, "In 5s": 0.071, "In 5p": 0.39}}, "ground_state": {"method": "r²SCAN", "program": "our DFT code", "energy_above_hull_meV_per_atom": 0, "magnetic_order": "none"}, "notes_on_the_results": {"notes": ["Within 1.5 eV of the Fermi level the density of states, per eV and atom and averaged over about 0.1 eV, is highest (0.53) at −0.65 eV. Within 1.5 eV of the Fermi level it is lowest (0.24) at +1.35 eV."]}, "run_times": {"this_property": ["Our DFT code, r²SCAN single point with density of states (6 atoms, 384 k-points, 2,250-point k-mesh for the density of states): 34 s on 4 vCPUs (AMD EPYC)."]}}